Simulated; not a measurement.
{"formula": "LaMgPd2Ga", "space_group": "I-4m2", "property": "optical response and colour of a metal", "method": {"name": "r²SCAN", "program": "dft", "known_error": "In our tests on 21 metals, its reflectance near 633 nm missed the measured one by 4 percentage points in the median, but by 19 to 28 in copper, TiN and AuAl₂, and in an earlier test by 38 in VN."}, "notes": ["The spectrum is that of independent particles, without local fields or spin–orbit coupling. The free electrons' damping isn't calculated, but taken as 0.1 eV. The transitions between bands are smeared by 0.1 eV, and their lifetimes, which would smooth peaks and dips, are left out.", "A reflectance is a flat surface's at normal incidence, and the colour is that of its mirror reflection in daylight. They and ε are means over polarisations. The film is free-standing and has that mean ε, and the sunlight is AM1.5G. The sphere is far smaller than the wavelength, and a value for a range is a mean over photon energy. The dip is the lowest clear local minimum from 390 to 750 nm, and its place is only rough.", "r²SCAN misplaces the f levels of La, so the transitions from or to them are unreliable.", "The lowest plasmon is taken as the first energy at which ε₁ rises through zero with an ε₂ under 2, or under 5 if that zero is sharp. The strongest peak of energy loss can lie far higher. Over 8 eV ε₁ often grazes zero, so the plasmon can be many eV wide, and another zero could have counted. Its energy hasn't been tested against measurement."], "structure": {"cell": {"a": 4.154, "c": 11.853}, "sites": [["La", "2a", 0, 0, 0], ["Mg", "2c", 0, 0.5, 0.25], ["Pd", "4e", 0, 0, 0.3849], ["Ga", "2d", 0, 0.5, 0.75]], "relaxed_in": "r²SCAN", "starting_structure": "a calculated one from the Alexandria database"}, "values": {"unscreened_plasma_energy_of_free_electrons_eV": 4.85, "least_unscreened_plasma_energy_over_polarisations_eV": 3.96, "polarisation_of_plasmon_and_onset": "across c", "lowest_plasmon_eV": 11.89, "interband_onset_eV": null, "reflectance_percent": {"450 nm": 41, "550 nm": 57, "633 nm": 64, "650 nm": 65}, "permittivity_at_633_nm": {"ε1": -8.5, "ε2": 11}, "dip_in_reflectance": {"wavelength_nm": 460, "reflectance_percent": 41}, "interband_ε2": {"0.5 eV": 93, "0.75 eV": 68, "1 eV": 39, "1.25 eV": 28, "1.5 eV": 15, "2 eV": 10, "3 eV": 10, "5 eV": 4.8}, "plasmonic_quality_−ε1/ε2_at_633_nm": 0.79, "colour_CIELAB": {"L*": 80, "a*": 3, "b*": 15, "C*": 15}, "sunlight_absorbed_by_an_opaque_piece_percent": 33, "daylight_through_a_10_nm_film_percent": 41, "width_of_hyperbolic_range_eV": 0.0, "absorption_of_a_small_sphere_in_water_um2_per_um3": {"400 to 700 nm": 25, "700 to 1350 nm": 4.1}, "mean_interband_ε2_from_800_to_2500_nm": 45}, "ground_state": {"method": "r²SCAN", "program": "dft", "energy_above_hull_meV_per_atom": 74, "magnetic_order": "none"}, "notes_on_the_results": {"notes": ["The free electrons' plasma energy is 4.85 eV (5.2 across c and 4.0 along c). The plasmon is given for light polarised across c, where the crystal conducts best. With the transitions between bands, the lowest plasmon lies at 11.89 eV, where that polarisation's ε₁ rises through zero and ε₂, with the free electrons' part, is 1.1.", "Up to 8 eV, the mean ε₂ of the transitions between bands has a local peak of 11 at 3.4 eV. For light polarised across c, the ε₂ of the transitions between bands is already over 1 at 0.3 eV, the lowest energy that is looked at, so no onset is given. A clear window, in which it stays under 1 just above the plasmon, is looked for only where the plasmon lies under 5 eV.", "At 633 nm, depending on the polarisation, it reflects 66% across c and 60% along c, a contrast of 6 points.", "Between 0.5 and 5 eV, a small sphere of it in water absorbs with its most prominent peak at 2.45 eV, where its cross-section for each volume is 34 μm² per μm³ and ε is −2.7 + 7.6i for the polarisation that absorbs most. By 5 eV that cross-section has risen further, to 104. The sphere's plasmon needs ε₁ near −3.5 and a small ε₂.", "From 2.75 eV to 3.20 eV, ε₁ is negative for one polarisation and positive for another, and that is the widest of several such stretches. But to count as hyperbolic it has to be larger in size than ε₂ in both, and no such range is 0.05 eV wide. Within that stretch it comes nearest at 2.96 eV, where ε is −1.2 + 10i across c and 1.1 + 10i along c."]}, "run_times": {"this_property": ["r²SCAN single point with independent-particle optics (5 atoms, 576 k-points, 90 bands, k·p interpolation between the k-points): 35 s on 4 vCPUs (AMD EPYC)."]}}